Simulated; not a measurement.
{"formula": "Cu3N", "space_group": "Pm-3m", "property": "point defect", "of": {"defect": "N vacancy"}, "method": {"name": "DD-RSH-CAM supercell at one k-point, with the atoms held where r²SCAN left them after a search in PBEsol, and corrected for its size", "program": "VASP 6.6.1, with our DFT code for the band gap and the permittivities, our DFT code for the step to the valence-band top, and pydefect 0.10.1 for the correction", "known_error": "Seven anion vacancies' levels were 0.2 eV from measured ones on average. Any check of this hybrid's levels against measurement, here or in the notes, used r²SCAN's step from the supercell's highest filled level to the valence-band top. None was repeated with the hybrid's own step, which is used here. That step is calculated in our DFT code, and is taken to be the same in VASP."}, "caution": "Some of these results are doubtful; see the notes after them.", "structure": {"cell": {"a": 3.788}, "sites": [["Cu", "3c", 0, 0.5, 0.5], ["N", "1b", 0.5, 0.5, 0.5]], "relaxed_in": "r²SCAN", "starting_structure": "a measured one from the Crystallography Open Database"}, "values": {"host_band_gap_eV": 1.28, "stable_charges": [1, 0], "transition_levels": [{"charges": "+1/0", "above_valence_band_eV": null, "below_conduction_band_eV": null}]}, "ground_state": {"method": "r²SCAN", "program": "our DFT code", "energy_above_hull_meV_per_atom": 242, "magnetic_order": "none"}, "notes_on_the_results": {"notes": ["Charges from +3 to −3 were calculated, in a supercell of 64 atoms whose images lie 10.7 Å apart. There, at one mean-value k-point, away from Γ, VASP relaxed 15 defect structures with PBEsol, and then, with r²SCAN, the best at each charge that the defect held. A relaxation stops, often at its first step in the second functional, once it is predicted to gain under 4 meV more in the first or 8 meV in the second, and that gain is counted. One that runs out of steps may have up to 50 meV left. The size correction (after Kumagai and Oba) uses a static permittivity of 12.9.", "VASP then ran DD-RSH-CAM on three of the defect's structures and on the perfect cell, with the atoms held. Those are the states that were stable in r²SCAN or might become so, and the hybrid hasn't tested any other charge. The valence-band top is the perfect cell's highest level, moved by DD-RSH-CAM's own step from its k-point to the true top, and the gap of 1.3 eV is DD-RSH-CAM's by our DFT code. The step from the perfect cell's highest filled level to the valence-band top is 0.17 eV, by two DD-RSH-CAM runs in our DFT code on r²SCAN's structures: the perfect supercell at its one k-point, and the crystal's own cell on a k-mesh. Having only one k-point shifts that level, usually downwards through the exact exchange, and counting the step from it cancels that error. DD-RSH-CAM's share of exact exchange falls from 100% at short range to 8% at long range, which is the inverse of the crystal's electronic permittivity, and is half way between at 0.4 Å. In our tests DD-RSH-CAM gives Cu₂O its measured gap, but makes those of CuCl, CuBr and CuI 0.5 to 0.8 eV too wide.", "A carrier that is widely spread in r²SCAN isn't shown to be localised in the hybrid. In so small a cell its exchange with itself and the size correction then make its level too deep, so that isn't settled.", "As the Fermi level rises through the gap, the defect's charge goes from +1 to 0. (+1/0) isn't settled, and came out 1.14 eV above the valence-band top and 0.13 eV below the conduction-band bottom. No negative state was found to be stable in the gap (though the crossing (0/−1) lies only 0.32 eV inside the conduction band).", "Counting from the valence-band top, the study from r²SCAN's energies, in HSE06's gap of 0.9 eV, has (+1/0) shallow, about 0.018 eV from the conduction-band bottom by a hydrogen-like model.", "At a charge of +1, its 6 nearest Cu (at first 1.89 Å away) move about 0.15 Å inwards. At a charge of 0, with one unpaired electron, its 6 nearest Cu (at first 1.89 Å away) move about 0.15 Å inwards.", "The remaining notes are on the crystal's structure and ground state.", "Learned potentials relaxed some other structures of this formula and put them higher, and DFT didn't calculate them, so one may still be lower.", "In r²SCAN, a gap as narrow as this crystal's is often half the real one, or less."]}, "run_times": {"this_property": ["Our DFT code, r²SCAN DFPT permittivity and Born charges with their ground state (4 atoms, 500 k-points, 5,324-point k-mesh for the density and further k-points of its own for the field's response): 42 s on 4 vCPUs (AMD EPYC).", "Our DFT code, RPA@r²SCAN dielectric matrix at one q-point with its ground state (4 atoms, 2×2×2 k-mesh, 488 empty bands, 150 eV screening cutoff): 3 s on 4 vCPUs (AMD EPYC).", "Our DFT code, DD-RSH-CAM single point (4 atoms, 256 k-points): 7 s on 16 vCPUs (Intel Xeon).", "Our DFT code, DD-RSH-CAM's screened stand-in single point with band energies (4 atoms, 256 k-points, bands at 1 k-point): 10 s on 16 vCPUs (AMD EPYC).", "Our DFT code, r²SCAN single point (4 atoms, 256 k-points): 4 s on 4 vCPUs (AMD EPYC).", "Our DFT code, HSE06 single point with band energies (4 atoms, 256 k-points, bands at 1 k-point): 12 s on 16 vCPUs (AMD EPYC).", "Our DFT code, HSE06 single point (4 atoms, 256 k-points): 6 s on 16 vCPUs (AMD EPYC).", "Our DFT code, r²SCAN single point with band energies (4 atoms, 500 k-points, bands at 4 k-points): 5 s on 4 vCPUs (AMD EPYC).", "Our DFT code, r²SCAN DFPT Γ-point phonons, permittivity and Born charges with their ground state (4 atoms, 500 k-points, 5,324-point k-mesh for the density and further k-points of its own for the field's response): 89 s on 4 vCPUs (Intel Xeon).", "pydefect, finite-size charge corrections, 19 runs: 1 to 3 s each on 4 vCPUs (AMD EPYC), summing to 47 s.", "Our DFT code, DD-RSH-CAM single point of the perfect supercell for the step to the valence-band top (64 atoms, 1 k-point): 20 s on 16 vCPUs (Intel Xeon).", "Our DFT code, DD-RSH-CAM single point with band edges for the step to the valence-band top (4 atoms, 343 k-points): 4 s on 16 vCPUs (Intel Xeon).", "Its runs, timed or not, include those on the perfect crystal, and the semilocal search for the defect's structures."]}}